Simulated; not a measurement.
{"conductor": "Pt (fcc)", "space_group": "Fm-3m (225)", "shape": "a free-standing (111) film", "atoms_in_the_bare_cut's_repeat": "Pt5", "cover_on_the_upper_face": "H", "nominal_thickness_nm_at_PBEsol's_lattice": 1.13, "series": ["The (111) films of Pt (fcc), with H on the upper face", "Covers on the 1.13 nm (111) film of Pt (fcc)"], "about": "The ballistic conductance counts the channels that are open along the current, with the atoms at rest. It's the most that this perfect periodic structure could pass, with ideal contacts, and isn't a resistivity: a real line conducts far less once it's longer than a mean free path, and roughness can scatter its surface's states most.", "method": "Plane-wave PAW DFT in VASP, in PBEsol, r²SCAN, RPBE and PBEsol+SOC, at 450 eV, with the datasets H and Pt, about 13 Å of vacuum and no dipole correction. The structure is PBEsol's, and in r²SCAN and RPBE it's scaled evenly to that method's own bulk volume, without being relaxed again. PBEsol+SOC adds spin–orbit coupling to PBEsol's converged potential, without further self-consistency. The self-consistent run, which gives the work function, has a Gaussian smearing of 0.06 eV, and k-points that span 60 Å or more. In its fixed potential we took the bands and their slopes at 170 k-points in PBEsol. Our own script then continued each level linearly across its cell of that mesh, found the chemical potential at 300 K, and averaged the number of open channels over the electrons' energies. The bulk's values are calculated likewise, along the same direction. The nominal thickness is that of a layer that holds the conductor's atoms at the bulk's mean volume for an atom. The adsorption energy is over the bare film and half of a molecule of H2, at 0 K and with no zero-point energy, so a negative one binds. 1 fΩ m² is 10⁻¹⁵ Ω m², and one quantum is 77.5 µS.", "structure_found_by": "It's a flat cut through the crystal. It keeps PBEsol's bulk lattice along its plane, in the shortest repeat. PBEsol relaxed all its atoms, both as cut and from a shaken start with no symmetry. The shaken one ended no lower, to within 4 meV, so PBEsol then relaxed the other. Longer repeats and other packings weren't searched, so it needn't be the lowest form, and a real film might reconstruct or break up. One H atom in each 2 of those repeats was then set on the upper face at 6 places in turn, and the whole film was shaken and relaxed in PBEsol. Those ended up to 0.04 eV apart, and PBEsol relaxed the lowest, in any symmetry that it nearly had and that cost it no energy. It did the same for the next that was over 0.02 eV higher, and this is the lower of the two. Other coverages, other orders and starts beneath the face weren't tried. The cover has one atom in every 2 repeats of the bare film, or 7.5 per nm². It's perfectly ordered, so it changes the bands but scatters nothing. Its atoms lie 2.8 Å apart, in rows that are 4.8 Å apart and run at 60° to [10-1] and 30° to [1-21]. PBEsol's relaxation has 0.1 eV of smearing, and k-points that span 40 Å or more. With those it also tried a start with parallel moments and one with mixed signs. No moment of 0.1 μB stayed that lowers the cell by 3 meV, so the final runs start with no spin.", "tests": "Our sums gave free electrons' exact conductance within 1% in one, two and three dimensions, but they can miscount at a node or a small gap, usually upwards, unless the mesh there is very fine. Several metals' bulk conductances are within about 1% of those that a second code, our DFT code, gave by another method, and CoSi's and CuAl2's within 3%. A finer mesh moved most tested bulks' by at most about 1%. In seven films, of Cu, Ru, Mo, NiAl, MoP, CoSi and NbAs, a cutoff of 600 eV, 5 Å more vacuum, denser k-points or a finer mesh for the bands moved r²SCAN's conductance by at most 1.1%, its excess energy by 0.4% and its work function by 0.03 eV (0.7%). ", "lab_check": "The conductance hasn't been checked against measurements. The work functions missed our check, on 24 clean faces of ten elements, in films of 1.5 nm or more, against Derry, Kern and Worth's recommended values (as arXiv:1902.07811 quotes them). On average r²SCAN's were 0.28 eV (5.9%) off, PBEsol's 0.20 eV (4.2%) and RPBE's 0.41 eV (8.7%), mostly too low, where our mark was 5%. Their changes between faces were 38 to 43% off, against a mark of 35%, though about 89% had the right sign.", "results": {"PBEsol": {"ballistic_conductance_along": {"[10-1]": {"in_quanta_of_2e2_over_h_per_nm_of_width": 25.0, "per_area_of_the_cross_section_per_fOhm_m2": 1.71, "the_bulk's_per_fOhm_m2": 2.14, "over_the_bulk's": 0.802, "over_the_bare_film's": 0.869, "quanta_with_the_chemical_potential_shifted_by_eV": {"-0.2": 24.8, "-0.1": 26.6, "+0.1": 19.7, "+0.2": 17.5}, "conductivity_over_the_bulk's_if_all_states_had_one_lifetime": 0.517}, "[1-21]": {"in_quanta_of_2e2_over_h_per_nm_of_width": 25.2, "per_area_of_the_cross_section_per_fOhm_m2": 1.73, "the_bulk's_per_fOhm_m2": 2.17, "over_the_bulk's": 0.798, "over_the_bare_film's": 0.92, "quanta_with_the_chemical_potential_shifted_by_eV": {"-0.2": 25.1, "-0.1": 26.3, "+0.1": 20.2, "+0.2": 18.2}, "conductivity_over_the_bulk's_if_all_states_had_one_lifetime": 0.56}}, "density_of_states_at_the_chemical_potential_per_eV_and_atom_of_the_conductor": 2.46, "the_bulk's_density_of_states": 2.0, "mean_of_the_two_faces'_work_functions_eV": 5.72, "adsorption_energy_eV_per_atom": -0.65}, "r²SCAN": {"lengths_scaled_by": 1.0068, "ballistic_conductance_along": {"[10-1]": {"in_quanta_of_2e2_over_h_per_nm_of_width": 23.8, "per_area_of_the_cross_section_per_fOhm_m2": 1.62, "the_bulk's_per_fOhm_m2": 2.03, "over_the_bulk's": 0.797, "over_the_bare_film's": 0.868, "quanta_with_the_chemical_potential_shifted_by_eV": {"-0.2": 23.8, "-0.1": 25.3, "+0.1": 19.4, "+0.2": 16.9}, "conductivity_over_the_bulk's_if_all_states_had_one_lifetime": 0.523}, "[1-21]": {"in_quanta_of_2e2_over_h_per_nm_of_width": 24.0, "per_area_of_the_cross_section_per_fOhm_m2": 1.63, "the_bulk's_per_fOhm_m2": 2.06, "over_the_bulk's": 0.793, "over_the_bare_film's": 0.918, "quanta_with_the_chemical_potential_shifted_by_eV": {"-0.2": 24.2, "-0.1": 25.3, "+0.1": 19.8, "+0.2": 17.6}, "conductivity_over_the_bulk's_if_all_states_had_one_lifetime": 0.572}}, "density_of_states_at_the_chemical_potential_per_eV_and_atom_of_the_conductor": 2.27, "the_bulk's_density_of_states": 1.97, "mean_of_the_two_faces'_work_functions_eV": 5.69, "adsorption_energy_eV_per_atom": -0.51}, "RPBE": {"lengths_scaled_by": 1.0189, "ballistic_conductance_along": {"[10-1]": {"in_quanta_of_2e2_over_h_per_nm_of_width": 23.6, "per_area_of_the_cross_section_per_fOhm_m2": 1.59, "the_bulk's_per_fOhm_m2": 2.01, "over_the_bulk's": 0.789, "over_the_bare_film's": 0.858, "quanta_with_the_chemical_potential_shifted_by_eV": {"-0.2": 23.4, "-0.1": 25.5, "+0.1": 18.5, "+0.2": 16.5}, "conductivity_over_the_bulk's_if_all_states_had_one_lifetime": 0.51}, "[1-21]": {"in_quanta_of_2e2_over_h_per_nm_of_width": 23.8, "per_area_of_the_cross_section_per_fOhm_m2": 1.6, "the_bulk's_per_fOhm_m2": 2.04, "over_the_bulk's": 0.785, "over_the_bare_film's": 0.903, "quanta_with_the_chemical_potential_shifted_by_eV": {"-0.2": 23.8, "-0.1": 25.6, "+0.1": 19.2, "+0.2": 17.1}, "conductivity_over_the_bulk's_if_all_states_had_one_lifetime": 0.557}}, "density_of_states_at_the_chemical_potential_per_eV_and_atom_of_the_conductor": 2.61, "the_bulk's_density_of_states": 2.21, "mean_of_the_two_faces'_work_functions_eV": 5.48, "adsorption_energy_eV_per_atom": -0.3}, "PBEsol+SOC": {"ballistic_conductance_along": {"[10-1]": {"in_quanta_of_2e2_over_h_per_nm_of_width": 19.6, "per_area_of_the_cross_section_per_fOhm_m2": 1.34, "the_bulk's_per_fOhm_m2": 1.76, "over_the_bulk's": 0.76, "over_the_bare_film's": 0.855, "quanta_with_the_chemical_potential_shifted_by_eV": {"-0.2": 20.3, "-0.1": 21.1, "+0.1": 16.7, "+0.2": 15.1}, "conductivity_over_the_bulk's_if_all_states_had_one_lifetime": 0.541}, "[1-21]": {"in_quanta_of_2e2_over_h_per_nm_of_width": 20.6, "per_area_of_the_cross_section_per_fOhm_m2": 1.41, "the_bulk's_per_fOhm_m2": 1.77, "over_the_bulk's": 0.796, "over_the_bare_film's": 0.93, "quanta_with_the_chemical_potential_shifted_by_eV": {"-0.2": 21.0, "-0.1": 22.4, "+0.1": 17.3, "+0.2": 16.1}, "conductivity_over_the_bulk's_if_all_states_had_one_lifetime": 0.634}}, "density_of_states_at_the_chemical_potential_per_eV_and_atom_of_the_conductor": 1.9, "the_bulk's_density_of_states": 1.74}}, "agreement_on_the_conductance_per_area": {"[10-1]": {"range_across_methods_as_percent_of_their_mean": 24, "it_is": "below the bulk's in every method"}, "[1-21]": {"range_across_methods_as_percent_of_their_mean": 20, "it_is": "below the bulk's in every method"}}, "inside_the_film": {"about": "In PBEsol. The shares of the conductance along [10-1] weigh each state by its projections on the atoms' spheres, which favour d orbitals.", "layers": 5, "spacings_of_the_top_layers_in_the_bulk_and_here_A": [[2.262, 2.316], [2.262, 2.254], [2.262, 2.24]], "the_cover": {"atoms_per_nm2": 7.5, "height_over_the_conductor's_highest_atom_A": 0.89, "bonds_within_1.25_times_its_shortest_A": {"Pt": [1.85, 1.85, 1.87]}, "percent_of_the_conductance": 0.1}, "percent_of_the_conductance_by_layer_from_the_top": [["Pt2", 14.8], ["Pt2", 20.4], ["Pt2", 21.4], ["Pt2", 23.6], ["Pt2", 19.7]]}, "structure_in_PBEsol": {"repeat_A": [[4.1548, 2.3988, 0.0], [-1.3849, 2.3988, 0.0]], "currents'_directions": {"[10-1]": [1.0, 0.0, 0.0], "[1-21]": [0.0, -1.0, 0.0]}, "atoms_A": [["Pt", 1.404, 0.808, 7.401], ["Pt", 0.016, 0.007, 9.673], ["Pt", 2.782, 1.603, 11.921], ["Pt", 1.393, 0.801, 14.184], ["Pt", 0.007, 0.001, 16.46], ["Pt", 2.784, 3.204, 7.402], ["Pt", 1.401, 2.405, 9.684], ["Pt", 4.168, 4.003, 11.916], ["Pt", 2.773, 3.197, 14.162], ["Pt", 1.346, 2.374, 16.518], ["H", 2.765, 1.594, 17.411]]}, "run_times": ["PBEsol relaxation of a bulk crystal, in VASP, 2 runs (1 atoms): 8 to 11 s each on 16 vCPUs (AMD EPYC).", "PBEsol bands of a bulk crystal, in VASP (1 atoms): 111 s on 16 vCPUs (AMD EPYC).", "r²SCAN relaxation of a bulk crystal, in VASP, 2 runs (1 atoms): 14 to 28 s each on 16 vCPUs (AMD EPYC).", "r²SCAN bands of a bulk crystal, in VASP (1 atoms): 319 s on 16 vCPUs (AMD EPYC).", "RPBE relaxation of a bulk crystal, in VASP, 2 runs (1 atoms): 6 to 22 s each on 16 vCPUs (AMD EPYC).", "RPBE bands of a bulk crystal, in VASP (1 atoms): 39 s on 16 vCPUs (AMD EPYC).", "PBEsol bands with spin–orbit coupling of a bulk crystal, in VASP (1 atoms): 564 s on 16 vCPUs (AMD EPYC).", "PBEsol relaxation of a film, in VASP, 13 runs (5 to 11 atoms): 29 to 1,001 s each on 16 vCPUs (AMD EPYC, Intel Xeon).", "PBEsol single point of a film, in VASP, 7 runs (5 to 11 atoms): 47 to 287 s each on 16 vCPUs (AMD EPYC, Intel Xeon).", "PBEsol bands of a film, in VASP, 2 runs (5 to 11 atoms): 91 to 855 s each on 16 vCPUs (AMD EPYC, Intel Xeon).", "PBEsol single point of a bulk crystal, in VASP (1 atoms): 41 s on 16 vCPUs (AMD EPYC).", "r²SCAN bands of a film, in VASP, 2 runs (5 to 11 atoms): 270 to 2,133 s each on 16 vCPUs (AMD EPYC, Intel Xeon).", "r²SCAN single point of a bulk crystal, in VASP (1 atoms): 48 s on 16 vCPUs (AMD EPYC).", "RPBE bands of a film, in VASP, 2 runs (5 to 11 atoms): 93 to 572 s each on 16 vCPUs (AMD EPYC, Intel Xeon).", "RPBE single point of a bulk crystal, in VASP (1 atoms): 27 s on 16 vCPUs (Intel Xeon).", "PBEsol bands with spin–orbit coupling of a film, in VASP, 2 runs (5 to 11 atoms): 426 to 2,720 s each on 16 vCPUs (AMD EPYC).", "PBEsol relaxation of a molecule, in VASP, 2 runs (2 atoms): 6 to 11 s each on 16 vCPUs (AMD EPYC, Intel Xeon).", "PBEsol single point of a molecule, in VASP (2 atoms): 7 s on 16 vCPUs (AMD EPYC).", "r²SCAN single point of a film, in VASP (5 atoms): 189 s on 16 vCPUs (Intel Xeon).", "r²SCAN relaxation of a molecule, in VASP, 2 runs (2 atoms): 26 to 31 s each on 16 vCPUs (AMD EPYC).", "r²SCAN single point of a molecule, in VASP (2 atoms): 12 s on 16 vCPUs (AMD EPYC).", "RPBE single point of a film, in VASP (5 atoms): 65 s on 16 vCPUs (AMD EPYC).", "RPBE relaxation of a molecule, in VASP, 2 runs (2 atoms): 6 to 25 s each on 16 vCPUs (AMD EPYC).", "RPBE single point of a molecule, in VASP (2 atoms): 8 s on 16 vCPUs (AMD EPYC)."]}